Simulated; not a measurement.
{"formula": "MnPd8Zn2", "space_group": "C2/m", "property": "relaxed structure and formation energy", "method": {"name": "r²SCAN", "program": "dft", "known_error": "On magnetic metals in our tests, it missed measured formation enthalpies by 0.08 eV per atom and volumes by 2% on average. Its competing phases and elements may have used any of our builds. Put on one zero, their energies agreed within 0.13 meV per atom in nine of ten, but about one magnetic run in fifty ended in another state."}, "notes": ["A learned potential took the relaxation's first steps, and DFT finished it. No distortion of lower symmetry was looked for, except any that an order of spins or orbitals brings, so the crystal may be unstable against one.", "The hull is built from a list of measured and predicted phases of these elements, in the same method. Most of those were relaxed by a learned potential and then loosely by DFT, which in a few left the potential's cell as it was.", "In our tests the cohesive energies of 22 transition metals missed by 0.4 eV per atom on average, and a compound carries its elements' errors in proportion.", "The states at the Fermi level are averaged over about 0.1 eV.", "A label such as Pd1 counts that element's sites, in the structure's order.", "The formation energy is relative to antiferromagnetic δ-Mn (lower in r²SCAN than its usual form), fcc Pd (ferromagnetic in r²SCAN, unlike the real metal; the moments lower that metal by about 10 meV per Pd atom) and hcp Zn.", "Our list of phases has no other structure of this formula, so none was compared.", "A non-collinear magnetic order, of which none was calculated, may be lower.", "r²SCAN can give a metal moments that are too large, or that the real one lacks, and can choose the wrong order."], "structure": {"cell": {"a": 13.697, "b": 3.988, "c": 6.178, "beta": 107.5}, "sites": [["Mn", "2a", 0, 0, 0], ["Pd", "4i", 0.0993, 0, 0.4619], ["Pd", "4i", 0.1798, 0, 0.9203], ["Pd", "4i", 0.3559, 0, 0.8003], ["Pd", "4i", 0.4561, 0, 0.2702], ["Zn", "4i", 0.2762, 0, 0.3522]], "relaxed_in": "r²SCAN", "before_relaxation": {"source": "a calculated one from the Alexandria database", "space_group": "C2/m", "cell": {"a": 13.835, "b": 4.016, "c": 6.236, "beta": 107.44}, "sites": [["Mn", "2a", 0, 0, 0], ["Pd", "4i", 0.0982, 0, 0.4598], ["Pd", "4i", 0.1794, 0, 0.9189], ["Pd", "4i", 0.3571, 0, 0.8033], ["Pd", "4i", 0.4562, 0, 0.2699], ["Zn", "4i", 0.2762, 0, 0.3525]]}}, "values": {"formation_energy_eV_per_atom": -0.377, "energy_above_hull_meV_per_atom": 22, "cohesive_energy_eV_per_atom": 3.92, "band_gap_eV": 0.0, "states_at_fermi_level_per_eV_per_atom": 0.47, "unenhanced_sommerfeld_coefficient_mJ_per_K2_per_mol_of_atoms": 1.1, "density_g_per_cm3": 10.7, "volume_Å3_per_atom": 14.63, "magnetic_order": "antiferromagnetic", "kind_of_order_is_decided_in_this_method": true, "net_moment_μB_per_formula_unit": 0.0, "dimensions_of_bonding": 3, "is_polar": false, "nearest_neighbours_Å": {"Pd–Zn": 2.6, "Mn–Pd": 2.65}, "neighbours": {"Mn": "12 Pd at 2.65 to 2.82 Å [cuboctahedron]", "Pd1": "3 Zn (2 at 2.65 and 1 at 2.71 Å), 8 Pd at 2.71 to 2.90 Å and 1 Mn at 2.77 Å [cuboctahedron]", "Pd2": "3 Zn (1 at 2.60 and 2 at 2.79 Å), 1 Mn at 2.65 Å and 8 Pd at 2.71 to 2.77 Å [cuboctahedron]", "Pd3": "3 Zn (1 at 2.65 and 2 at 2.67 Å), 7 Pd at 2.73 to 2.81 Å and 2 Mn at 2.82 Å [cuboctahedron]", "Pd4": "1 Zn at 2.66 Å, 9 Pd at 2.73 to 2.84 Å and 2 Mn at 2.78 Å [cuboctahedron]", "Zn": "10 Pd at 2.60 to 2.79 Å and 2 Zn at 2.94 Å [cuboctahedron]"}, "shortest_distances_of_other_pairs_Å": {"Mn–Zn": 3.75, "Mn–Mn": 3.99}, "lowest_mixture_of_other_formulas": [{"formula": "Pd2Zn", "space_group": "Pnma", "share_of_atoms": 0.545, "formation_energy_eV_per_atom": -0.48, "structure_is_from": "the Materials Project"}, {"formula": "Mn3Pd11", "space_group": "Cmmm", "share_of_atoms": 0.318, "formation_energy_eV_per_atom": -0.321, "structure_is_from": "our own calculations"}, {"formula": "MnPd5", "space_group": "Cmmm", "share_of_atoms": 0.136, "formation_energy_eV_per_atom": -0.261, "structure_is_by_analogy": true}], "energy_above_that_mixture_meV_per_atom": 22}, "run_times": {"relaxation_and_ground_state": ["The learned potential PET-OMat, first guess at the structure, which DFT may not use (11 atoms): 10 s on 4 vCPUs (AMD EPYC).", "r²SCAN single point (11 atoms, 72 k-points, spin-polarised): 18 s on 4 vCPUs (AMD EPYC).", "r²SCAN single point, 12 runs (spin-polarised): from 13 s (11 atoms, 360 k-points, light settings) to 52 s (22 atoms, 320 k-points) on 16 vCPUs (AMD EPYC), summing to 5.8 min.", "r²SCAN relaxation (11 atoms, 240 k-points, spin-polarised, 6 steps): 31 s on 16 vCPUs (AMD EPYC).", "r²SCAN single point with band energies (22 atoms, 320 k-points, bands at 225 k-points, spin-polarised): 2.0 min on 16 vCPUs (AMD EPYC).", "Together these used 2.2 vCPU-hours."]}}